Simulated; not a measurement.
{"reaction": "[Ga(H₂O)₆]³⁺ + C₇H₅O₂⁻ ⇌ [Ga(C₇H₅O₂)(H₂O)₅]²⁺ + H₂O", "what": "Binding of C₇H₅O₂⁻, to give Ga(III) with 1 × benzoate, at a net charge of +2", "ligand": {"name": "benzoate", "as_a_neutral_molecule": "C₇H₆O₂", "SMILES_without_its_movable_protons,_and_with_its_donors_numbered": "[O-:1]C(c1ccccc1)=[O:2]"}, "about": "An equilibrium in water at 25 °C and infinite dilution, of the sort that decides what wet etches, cleans and polishes dissolve and keep in solution. A complex here has one central atom, and is given in its lowest form found, with whatever number of bound waters that has. Ions and ligands are crossed to fill series, so many of these species would really precipitate, polymerise or react further, or form too slowly to be seen, and none of that is considered.", "series": ["Binding of C₇H₅O₂⁻, to give M(III) with 1 × benzoate, at a net charge of +2", "Binding of L, with a charge of −1, to give Ga(III) with 1 × L, at a net charge of +2", "Binding of C₇H₅O₂⁻, to give Ga(III) with n × benzoate, at a net charge of +3 − n"], "method": {"solvent": "There are two models of the water, both inside a continuum. The fuller one gives each solute 12 explicit outer waters, beyond any that are bound to its centre. The other has no outer waters. The continuum has no hydrogen bonds, and hydrates small or highly charged ions too weakly, so without outer waters a reaction that neutralises charge is often too favourable by many powers of ten.", "structures": "The learned potential OrbMol-v2, with a cheap continuum and corrections from DFT, searched the number of bound waters, the donors, the protons' places, the shape and the conformation. The lowest forms were then relaxed in B3LYP-D4 by PySCF, in C-PCM water with SMD's radii, with def2-SVP on H to F, def2-TZVP on heavier atoms (less the main groups' f functions), and diffuse functions on N, chalcogens and halogens. They were ranked by their free energy in ωB97M-V, the main method, less 8 kJ/mol for each bound water, which is our estimate of its gain from outer waters. The lowest was given outer waters, as were any close second and any likely form with one or two more bound waters, which may last only among outer ones. The lowest of those was then taken, by that method and the potential's vibrations, or by DFT's own where those were in doubt. It's used in every method. The model with no outer waters uses the form from which that cluster was begun, which needn't be its own lowest. Except under its clusters, a species is described below as it is with no outer waters.", "outer_waters": "The learned potential searched about 250 arrangements of the outer waters on that form, and B3LYP-D4 relaxed the whole of the likeliest cluster in which the solute keeps its protons and ligands. Its vibrations are from one-sided differences of DFT's forces, less the potential's estimate of their anharmonic error. A solute X has the chemical potential of X(H₂O)₁₂, less that of (H₂O)₁₂ at a twelfth of the liquid's concentration. One minimum so stands for the liquid's many arrangements. Bound waters may come off as it relaxes, which leaves more than 12 outer ones, and those further ones are subtracted at water's own chemical potential. The solute's conformation isn't searched again among the waters, so it may keep an inner hydrogen bond that they would really open. A free ligand, or an ion with only water's ligands, usually has the mean of two or three independent searches. Any CCSD(T) value with outer waters is ωB97M-V's, plus what CCSD(T) changes in the reaction without them, in which each proton is for this counted as H₃O⁺ less H₂O. There is none if a species has another form among the waters.", "free_energies": "All methods share the terms for nuclear motion: a rigid rotor with B3LYP-D4's unscaled harmonic vibrations, from differences of its forces, with Grimme's free-rotor entropy for modes under about 100 cm⁻¹. Small imaginary wavenumbers, which waters' nearly free turns often give, count as real. The terms include the spin's multiplicity and the symmetry number, which for a complex and its clusters is that of its donors on the nearest ideal polyhedron, halved if it's chiral and its ligand isn't. A linear complex has the whole molecule's, if that is larger. Other forms, conformers and orbital degeneracy aren't counted. Solutes are at 1 mol/L, and water is the pure liquid.", "energies": "Final energies are single points by PySCF, in the def2-TZVPD basis with density fitting, in SMD's continuum of water at 25 °C, with SMD18's radii for Br and I and at least 2 Å for each metal. Elements past Kr have def2's scalar-relativistic core potentials, and there is no other relativity, no spin–orbit coupling and no counterpoise correction. The second continuum is C-PCM, with 1.2 times the van der Waals radii (1.32 Å for H, and at least 2.4 Å for metals) and no surface tensions. The values in a vacuum are on the same structures. There most ions with two or more negative charges don't bind their last electrons, which only the basis holds in.", "water": "With outer waters, a water molecule's chemical potential is the step from (H₂O)₁₂ to (H₂O)₁₃, by the means of about 16 searches of each. Without them, it's that of one molecule in the continuum, at 55.34 mol/L.", "properties": "Charges, spins and Wiberg's bond orders are of ωB97M-V's orbitals in SMD, in intrinsic atomic orbitals that are built on the free atoms' Hartree–Fock orbitals. The frontier levels are that calculation's too, where the lowest empty one is often a diffuse state, and the dipole is about the centre of mass.", "tests": "Of 464 species that were searched again with twice the starts, 13 came out over 14 kJ/mol lower with outer waters, which is 2.5 powers of ten in a constant, and 13 as much higher. The largest fall was 25 kJ/mol. Of 925 searches of outer waters on ions that had several, 1 ended over 25 kJ/mol above their middle one, or the lower of two. Such a stray is left out, but wouldn't be noticed in a complex with a ligand, which nearly always has only one. In 189 reactions with no outer waters, ωB97M-V/def2-QZVPPD was 2.9 kJ/mol from the main method on average (4.2% of their free energies' mean size). In 189 reactions with no outer waters, ωB97M-V by Psi4 was 0.9 kJ/mol from the main method on average (1.3% of their free energies' mean size).", "runs": "The runs below include those on rival forms, whose warnings needn't apply to the forms that are used."}, "results": [{"model": "with 12 outer waters", "equation": "[Ga(H₂O)₆]³⁺ + C₇H₅O₂⁻ ⇌ [Ga(C₇H₅O₂)(H₂O)₅]²⁺ + H₂O", "known_error": "Against 553 binding constants that were measured, or follow from measured constants, ωB97M-V's values with 12 outer waters were 2.5 powers of ten off on average (50% of their mean size), with a mean error of +1.8. The other methods' average misses were: PBE0-D3(BJ) 3.3, r²SCAN-D4 2.9, CCSD(T) 2.5 (on 131). Between like-charged cases that differ only in the ion or the ligand, the 2741 changes were off by 67% of their measured mean size, and 92% of the 1754 of a power of ten or more had the right sign. Within one oxidation state, the 2708 changes were off by 67% of their measured mean size, and 92% of the 1736 of a power of ten or more had the right sign. The check of ωB97M-V, whose marks were 2 powers of ten, 50% and 85%, was missed. For the 270 with a ligand that we class, like this one, as binding by one donor, the mean error was +0.3, with a standard deviation of 1.9. For the 51 with this case's charges, the mean error was +0.3, with a standard deviation of 2.1. For the 7 with this ion, the mean error was +3.3, with a standard deviation of 3.2. For the 5 with this ligand, the mean error was +3.1, with a standard deviation of 1.0.", "scatter": "Independent searches of one solute's outer waters scatter by about 6 kJ/mol, which here is a standard deviation of about 1.3 in the value.", "log₁₀ K of binding": {"ωB97M-V": 7.4, "PBE0-D3(BJ)": 7.4, "r²SCAN-D4": 7.0}, "agreement": "The 3 methods agree in sign, and span 0.4, or 5% of ωB97M-V's value. They share the structures and the model of the water, whose errors aren't in that spread."}, {"model": "with no outer waters", "equation": "[Ga(H₂O)₆]³⁺ + C₇H₅O₂⁻ ⇌ [Ga(C₇H₅O₂)(H₂O)₅]²⁺ + H₂O", "known_error": "Against 553 binding constants that were measured, or follow from measured constants, ωB97M-V's values with no outer waters were 9.3 powers of ten off on average (185% of their mean size), with a mean error of +9.3. The other methods' average misses were: PBE0-D3(BJ) 10.0, r²SCAN-D4 10.1, LC-ωPBE-D3(BJ) 10.4, CCSD(T) 9.1 (on 188). Between like-charged cases that differ only in the ion or the ligand, the 2741 changes were off by 121% of their measured mean size, and 93% of the 1754 of a power of ten or more had the right sign. Within one oxidation state, the 2708 changes were off by 120% of their measured mean size, and 93% of the 1736 of a power of ten or more had the right sign. The check of ωB97M-V, whose marks were 2 powers of ten, 50% and 85%, was missed. For the 270 with a ligand that we class, like this one, as binding by one donor, the mean error was +6.9, with a standard deviation of 5.1. For the 51 with this case's charges, the mean error was +10.5, with a standard deviation of 5.4. For the 7 with this ion, the mean error was +16.2, with a standard deviation of 8.6. For the 5 with this ligand, the mean error was +6.7, with a standard deviation of 2.5.", "log₁₀ K of binding": {"ωB97M-V": 13.5, "PBE0-D3(BJ)": 14.3, "r²SCAN-D4": 14.6, "LC-ωPBE-D3(BJ)": 13.6}, "agreement": "The 4 methods agree in sign, and span 1.1, or 8% of ωB97M-V's value. They share the structures and the model of the water, whose errors aren't in that spread.", "in_another_continuum": {"ωB97M-V in C-PCM": 22.1}}], "free_energy's_parts_kJ_per_mol": {"ωB97M-V energy in a vacuum": -1350.0, "ωB97M-V SMD solvation": 1258.4, "B3LYP-D4 nuclear motion, with spin and symmetry": 14.4, "total with no outer waters": -77.2, "ωB97M-V change to the model with outer waters": 35.0, "total with 12 outer waters": -42.3}, "species": [{"species": "[Ga(H₂O)₆]³⁺", "spin": "singlet", "coordination_number": 6, "shape": "octahedral", "bonds_to_the_centre": [{"donor": "H₂O", "B3LYP-D4_lengths_Å": [1.991, 1.992, 1.993, 1.997, 1.997, 1.997], "ωB97M-V_bond_orders": [0.4, 0.4, 0.4, 0.41, 0.41, 0.41]}], "ωB97M-V_charges_e": {"Ga": 1.45, "H₂O, on average": 0.26}, "most_positive_proton": {"on": "O", "ωB97M-V_charge_e": 0.459, "B3LYP-D4_bond_length_Å": 0.974}, "ωB97M-V_levels_eV": {"highest filled": -13.334, "lowest empty": 0.024}, "ωB97M-V_dipole_D": 5.44, "ωB97M-V_SMD_solvation_energy_kJ_per_mol": -2002.0, "B3LYP-D4_zero_point_energy_kJ_per_mol": 399.4, "symmetry_number": 24, "searched": {"relaxations by the learned potential": 264, "constitutions ranked by DFT": 7, "forms that DFT began to relax": 4}, "its_clusters_with_outer_waters": [{"hydrogen_bonds_given_to_the_outer_waters": 12, "hydrogen_bonds_taken_from_them": 1, "ωB97M-V_charge_on_them_e": 1.03, "B3LYP-D4_bonds_to_the_centre_Å": {"H₂O": [1.981, 1.985, 1.989, 1.994, 2.031, 2.034]}, "ωB97M-V_chemical_potential_less_that_with_no_outer_waters_kJ_per_mol": -91.6}, {"hydrogen_bonds_given_to_the_outer_waters": 12, "hydrogen_bonds_taken_from_them": 2, "ωB97M-V_charge_on_them_e": 1.04, "B3LYP-D4_bonds_to_the_centre_Å": {"H₂O": [1.981, 1.982, 1.991, 1.997, 2.013, 2.026]}, "ωB97M-V_chemical_potential_less_that_with_no_outer_waters_kJ_per_mol": -92.7}, {"hydrogen_bonds_given_to_the_outer_waters": 12, "hydrogen_bonds_taken_from_them": 1, "ωB97M-V_charge_on_them_e": 1.04, "B3LYP-D4_bonds_to_the_centre_Å": {"H₂O": [1.988, 1.988, 1.991, 1.993, 2.008, 2.031]}, "ωB97M-V_chemical_potential_less_that_with_no_outer_waters_kJ_per_mol": -103.5}]}, {"species": "C₇H₅O₂⁻", "spin": "singlet", "ωB97M-V_most_negative_donor's_charge_e": -0.78, "ωB97M-V_levels_eV": {"highest filled": -9.283, "lowest empty": 1.095}, "ωB97M-V_dipole_D": 13.44, "ωB97M-V_SMD_solvation_energy_kJ_per_mol": -278.7, "B3LYP-D4_zero_point_energy_kJ_per_mol": 269.1, "symmetry_number": 2, "searched": {"relaxations by the learned potential": 132, "constitutions ranked by DFT": 1, "forms that DFT began to relax": 1}, "its_clusters_with_outer_waters": [{"hydrogen_bonds_given_to_the_outer_waters": 0, "hydrogen_bonds_taken_from_them": 4, "ωB97M-V_charge_on_them_e": -0.29, "ωB97M-V_chemical_potential_less_that_with_no_outer_waters_kJ_per_mol": -3.8}, {"hydrogen_bonds_given_to_the_outer_waters": 0, "hydrogen_bonds_taken_from_them": 4, "ωB97M-V_charge_on_them_e": -0.3, "ωB97M-V_chemical_potential_less_that_with_no_outer_waters_kJ_per_mol": -1.5}, {"hydrogen_bonds_given_to_the_outer_waters": 0, "hydrogen_bonds_taken_from_them": 4, "ωB97M-V_charge_on_them_e": -0.3, "ωB97M-V_chemical_potential_less_that_with_no_outer_waters_kJ_per_mol": -3.3}]}, {"species": "[Ga(C₇H₅O₂)(H₂O)₅]²⁺", "spin": "singlet", "coordination_number": 6, "shape": "octahedral", "opposite_each_other": ["H₂O and H₂O", "H₂O and H₂O", "H₂O and carboxyl O of C₇H₅O₂"], "bonds_to_the_centre": [{"donor": "carboxyl O of C₇H₅O₂", "B3LYP-D4_lengths_Å": [1.923], "ωB97M-V_bond_orders": [0.49]}, {"donor": "H₂O", "B3LYP-D4_lengths_Å": [1.979, 2.013, 2.02, 2.023, 2.031], "ωB97M-V_bond_orders": [0.42, 0.39, 0.38, 0.38, 0.38]}], "ωB97M-V_charges_e": {"Ga": 1.4, "C₇H₅O₂": -0.52, "H₂O, on average": 0.23}, "most_positive_proton": {"on": "O", "ωB97M-V_charge_e": 0.455, "B3LYP-D4_bond_length_Å": 0.974}, "ωB97M-V_levels_eV": {"highest filled": -9.618, "lowest empty": 0.208}, "ωB97M-V_dipole_D": 27.75, "ωB97M-V_SMD_solvation_energy_kJ_per_mol": -991.6, "B3LYP-D4_zero_point_energy_kJ_per_mol": 606.8, "symmetry_number": 4, "searched": {"relaxations by the learned potential": 176, "constitutions ranked by DFT": 13, "forms that DFT began to relax": 8}, "other_forms": [{"form": "[Ga(C₇H₅O₂)(H₂O)₄]²⁺", "spin": "singlet", "shape": "octahedral", "donors": {"carboxyl O of C₇H₅O₂": 2, "H₂O": 4}, "free_energy_above_it_with_no_outer_waters_kJ_per_mol": {"ωB97M-V": 15.0, "PBE0-D3(BJ)": 18.4, "r²SCAN-D4": 19.8, "LC-ωPBE-D3(BJ)": 15.5}}], "B3LYP-D4_harmonic_wavenumbers_cm⁻¹": "7i 24 47 59 73 84 124 135 142 159 166 170 178 195 200 215 219 234 241 314 330 362 401 405 409 419 452 461 471 475 484 487 498 614 629 696 701 716 727 730 736 760 773 843 850 867 977 1012 1016 1042 1043 1074 1092 1155 1161 1181 1317 1372 1398 1471 1517 1531 1580 1583 1593 1600 1612 1642 1653 2754 3183 3193 3201 3214 3218 3713 3716 3719 3722 3760 3785 3788 3791 3792", "B3LYP-D4_atoms_Å": "Ga 0.000 0.000 0.000; O 0.085 -1.389 -1.327; C -0.878 -1.914 -2.017; C -0.470 -2.886 -3.070; C -1.452 -3.508 -3.860; C -1.081 -4.416 -4.852; C 0.271 -4.710 -5.062; C 1.254 -4.093 -4.278; C 0.886 -3.184 -3.286; O -2.084 -1.642 -1.832; H -2.505 -3.275 -3.693; H -1.848 -4.897 -5.464; H 0.561 -5.421 -5.840; H 2.309 -4.321 -4.443; H 1.648 -2.700 -2.674; O -0.061 1.440 -1.432; O 0.055 -1.331 1.519; O 2.012 -0.022 -0.024; O -1.976 -0.024 0.114; O 0.061 1.489 1.368; H -2.427 0.833 0.019; H 0.899 -1.420 1.996; H 0.398 1.256 2.251; H 0.796 1.817 -1.697; H 2.474 0.798 0.227; H -2.247 -0.627 -0.667; H 2.431 -0.347 -0.841; H 0.515 2.310 1.104; H -0.660 2.193 -1.280; H -0.643 -1.250 2.193", "its_clusters_with_outer_waters": [{"hydrogen_bonds_given_to_the_outer_waters": 9, "hydrogen_bonds_taken_from_them": 1, "ωB97M-V_charge_on_them_e": 0.79, "B3LYP-D4_bonds_to_the_centre_Å": {"carboxyl O of C₇H₅O₂": [1.978], "H₂O": [1.983, 1.984, 2.001, 2.002, 2.01]}, "ωB97M-V_chemical_potential_less_that_with_no_outer_waters_kJ_per_mol": -72.9}], "the_first_cluster's_B3LYP-D4_atoms_Å": "Ga 0.000 0.000 0.000; O -0.106 -1.532 -1.246; C -1.008 -1.728 -2.142; C -0.635 -2.620 -3.281; C -1.567 -2.880 -4.299; C -1.221 -3.696 -5.377; C 0.058 -4.261 -5.445; C 0.991 -4.008 -4.432; C 0.647 -3.191 -3.354; O -2.153 -1.214 -2.095; H -2.563 -2.437 -4.241; H -1.950 -3.893 -6.166; H 0.329 -4.899 -6.289; H 1.989 -4.449 -4.483; H 1.370 -2.994 -2.561; O -0.169 1.224 -1.552; O 0.149 -1.223 1.588; O 1.973 -0.116 -0.167; O -1.986 -0.074 0.245; O 0.048 1.576 1.231; H -2.464 0.773 0.473; H 1.065 -1.274 1.963; H 0.583 1.536 2.068; H 0.649 1.627 -1.978; H 2.506 0.616 0.277; H -2.325 -0.429 -0.623; H 2.341 -0.246 -1.080; H 0.083 2.491 0.847; H -0.886 1.917 -1.516; H -0.423 -0.925 2.353; O 1.951 2.211 -2.735; H 2.357 2.790 -2.051; H 2.495 1.397 -2.770; O 2.632 3.837 -0.610; H 3.099 4.684 -0.666; H 1.697 4.049 -0.372; O 2.584 -1.142 2.807; H 2.813 -1.843 3.437; H 3.349 -1.064 2.214; O -3.266 2.175 0.859; H -2.947 2.601 1.669; H -4.246 2.063 0.966; O -5.947 1.793 1.008; H -6.210 1.144 1.681; H -6.457 2.589 1.224; O -0.008 4.026 0.088; H -0.322 4.757 0.643; H -0.688 3.908 -0.605; O -1.102 -0.253 3.742; H -1.867 0.292 3.504; H -0.368 0.384 3.878; O -2.162 2.985 -1.530; H -2.610 2.442 -2.225; H -2.643 2.775 -0.696; O 3.008 -0.386 -2.642; H 2.524 -1.005 -3.213; H 3.937 -0.659 -2.694; O -3.219 1.122 -3.276; H -2.806 0.294 -2.950; H -2.939 1.194 -4.201; O 3.363 1.768 1.010; H 3.156 2.585 0.492; H 2.934 1.895 1.871; O 1.316 1.184 3.547; H 1.906 0.405 3.421; H 1.789 1.810 4.114"}], "run_times": ["a search by a learned potential (OrbMol-v2, with a cheap continuum), with single points by B3LYP-D4 in C-PCM water in PySCF, 3 runs (3 to 22 atoms): 18 to 231 s each on 8 vCPUs (AMD EPYC, Intel Xeon).", "relaxation of the likeliest forms by B3LYP-D4 in C-PCM water, in PySCF (19 atoms): 287 s on 8 vCPUs (AMD EPYC).", "a search by a learned potential (OrbMol-v2, with a cheap continuum), with single points and forces by B3LYP-D4 in C-PCM water in PySCF, 2 runs (22 to 30 atoms): 124 to 1,349 s each on 8 vCPUs (AMD EPYC, Intel Xeon).", "relaxation of the likeliest forms by B3LYP-D4 in C-PCM water, in PySCF, 2 runs (3 to 14 atoms): 17 to 75 s each on 4 vCPUs (AMD EPYC).", "vibrations by B3LYP-D4 in C-PCM water, in PySCF, 2 runs (3 to 14 atoms): 5 to 315 s each on 4 vCPUs (AMD EPYC).", "def2-TZVPD single points in PySCF, in four functionals in SMD water, and in ωB97M-V also in C-PCM and a vacuum, 5 runs (3 to 19 atoms): 11 to 355 s each on 4 vCPUs (AMD EPYC, Intel Xeon).", "vibrations by B3LYP-D4 in C-PCM water, in PySCF, 3 runs (19 to 30 atoms): 291 to 1,602 s each on 16 vCPUs (Intel Xeon).", "a search of outer waters by a learned potential (OrbMol-v2, with a cheap continuum), 7 runs (50 to 66 atoms): 675 to 1,865 s each on 32 vCPUs (AMD EPYC, Intel Xeon).", "relaxation with outer waters by B3LYP-D4 in C-PCM water, in PySCF, 6 runs (50 to 55 atoms): 441 to 1,029 s each on 16 vCPUs (AMD EPYC, Intel Xeon).", "vibrations with outer waters by B3LYP-D4 in C-PCM water, in PySCF, 16 runs (50 to 66 atoms): 1,097 to 3,610 s each on 32 vCPUs (AMD EPYC, Intel Xeon).", "def2-TZVPD single points in PySCF, in three functionals in SMD water, 6 runs (50 to 55 atoms): 773 to 1,044 s each on 16 vCPUs (AMD EPYC).", "relaxation of the likeliest forms by B3LYP-D4 in C-PCM water, in PySCF (30 atoms): 1,600 s on 16 vCPUs (Intel Xeon).", "def2-TZVPD single points in PySCF, in four functionals in SMD water, and in ωB97M-V also in C-PCM and a vacuum, 4 runs (27 to 30 atoms): 579 to 844 s each on 8 vCPUs (AMD EPYC).", "relaxation with outer waters by B3LYP-D4 in C-PCM water, in PySCF (66 atoms): 1,132 s on 32 vCPUs (AMD EPYC).", "def2-TZVPD single points in PySCF, in three functionals in SMD water (66 atoms): 1,298 s on 32 vCPUs (AMD EPYC)."]}